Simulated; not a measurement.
{"formula": "PbB4S7", "space_group": "Pmn2_1", "property": "orbital make-up of the electronic states", "method": {"name": "r²SCAN, with Löwdin's projections of the states", "program": "our DFT code", "known_error": "In our tests on 61 crystals, our DFT code and VASP agreed within 0.05 eV on a centre and 1 point on a share nine times in ten, but another choice of orbitals often changes a share by 10 to 60% of itself, and typically moves a centre by 0.1 eV, or by 0.3 for an early metal's d and 0.7 for a metal's p."}, "notes": ["Our DFT code projects the states on free atoms' orbitals, made orthogonal by Löwdin's method, and our own script averages over energy, so counts and shares are approximate.", "A shell's centre is the mean energy of the middle 80% of its filled states, over all its element's atoms, and its marks are the means around their 10% and 90% points. Its count includes its share of the bonds, so a formally empty shell has one too.", "Energies are from the valence-band top, and states are counted down to −17 eV. A shell may have gaps between its marks, so its centre is a mean and needn't be a level. Weight in a distant band can pull a mark far out, and the centre too.", "The shares of the highest filled and the lowest empty state are means over any states that are degenerate with them. Those within 0.3 eV can differ, since a flatter band nearby can outweigh that state.", "The rest of the states lies in shells that aren't named, such as most elements' outer s, or in no orbital, as between the atoms.", "These states are calculated without spin–orbit coupling, which would split Pb 6p.", "The remaining notes are on the crystal's structure and ground state.", "The gap in r²SCAN is typically 20 to 30% too narrow, by our tests.", "With spin–orbit coupling a gap in r²SCAN is usually too narrow, so it needn't be nearer the real one than the gap without."], "values": {"filled_shells": {"Pb 6s": {"electrons_per_atom": 2.0, "centre_eV": -6.88, "lower_mark_eV": -8.3, "upper_mark_eV": -1.9}, "Pb 6p": {"electrons_per_atom": 1.5, "centre_eV": null, "lower_mark_eV": null, "upper_mark_eV": -0.9}, "B 2p": {"electrons_per_atom": 2.3, "centre_eV": null, "lower_mark_eV": null, "upper_mark_eV": -2.2}, "S 3p": {"electrons_per_atom": 4.3, "centre_eV": -3.31, "lower_mark_eV": -7.6, "upper_mark_eV": -0.7}}, "shares_within_0.3_eV_of_the_valence_band_top_percent": {"S 3p": 90, "Pb 6s": 3, "B 2p": 2, "Pb 6p": 2, "the rest": 3}, "shares_within_0.3_eV_of_the_conduction_band_bottom_percent": {"Pb 6p": 37, "S 3p": 20, "B 2p": 17, "the rest": 26}, "shares_of_the_highest_filled_state_percent": {"S 3p": 91, "Pb 6s": 6, "B 2p": 1, "Pb 6p": 1, "the rest": 2}, "shares_of_the_lowest_empty_state_percent": {"Pb 6p": 38, "B 2p": 17, "S 3p": 16, "the rest": 28}}, "structure": {"cell": {"a": 13.362, "b": 5.517, "c": 5.32}, "sites": [["Pb", "2a", 0, 0.1361, 0], ["B", "4b", 0.1247, 0.665, 0.3138], ["B", "4b", 0.2479, 0.173, 0.3343], ["S", "2a", 0, 0.8135, 0.4272], ["S", "4b", 0.1272, 0.3348, 0.4189], ["S", "4b", 0.1286, 0.707, 0.9559], ["S", "4b", 0.2383, 0.8399, 0.4574]], "relaxed_in": "r²SCAN", "starting_structure": "a calculated one from the Alexandria database"}, "ground_state": {"method": "r²SCAN", "program": "our DFT code", "energy_above_hull_meV_per_atom": 14, "magnetic_order": "none"}, "notes_on_the_results": {"notes": ["Part of Pb 6p lies far down, among the s bands, which pull its lower mark down to −11.8 eV, and can pull its centre too, which comes out at −3.30 eV, so neither is given as a value.", "Part of B 2p lies far down, among the s bands, which pull its lower mark down to −13.8 eV, and can pull its centre too, which comes out at −6.86 eV, so neither is given as a value."]}, "run_times": {"this_property": ["Our DFT code, r²SCAN single point with density of states (24 atoms, 75 k-points, 550-point k-mesh for the density of states): 94 s on 16 vCPUs (Intel Xeon)."]}}